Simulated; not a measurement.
{"formula": "CaLaAuSe3", "space_group": "Cmcm", "property": "spin–orbit splittings at the band edges", "method": {"name": "r²SCAN with spin–orbit coupling", "program": "dft", "known_error": "In our tests on 11 semiconductors with no atom heavier than tellurium, r²SCAN's split-off energies were typically 5% under the measured ones (in Carrier and Wei, arXiv:cond-mat/0403409), while its gaps are usually too narrow, and its spin splittings have had only one test against measurement (Sakano et al., arXiv:1205.3005)."}, "notes": ["The bands, and so the gap, were made self-consistent with spin–orbit coupling, with no atom moved.", "The crystal has an inversion, which with time reversal keeps every level twofold, so no band's spins are split.", "The remaining notes are on the crystal's structure and ground state.", "The gap in r²SCAN+rVV10 is typically 20 to 30% too narrow, by our tests."], "values": {"r²SCAN_gap_without_the_coupling_eV": 1.54, "r²SCAN_gap_with_the_coupling_eV": 1.5, "valence_top_at": "Γ", "conduction_bottom_at": "Γ", "valence_spin_splitting_meV": 0, "valence_spin_splitting_coefficient_α_eV_Å": 0, "conduction_spin_splitting_meV": 0, "conduction_spin_splitting_coefficient_α_eV_Å": 0}, "structure": {"cell": {"a": 4.12, "b": 13.526, "c": 11.038}, "sites": [["Ca", "4c", 0, 0.2387, 0.25], ["La", "4a", 0, 0, 0], ["Au", "4c", 0, 0.5275, 0.25], ["Se", "4c", 0, 0.9007, 0.25], ["Se", "8f", 0, 0.3481, 0.5716]], "relaxed_in": "r²SCAN+rVV10", "starting_structure": "a calculated one from the Alexandria database"}, "ground_state": {"method": "r²SCAN+rVV10", "program": "dft", "energy_above_hull_meV_per_atom": 129, "magnetic_order": "none"}, "notes_on_the_results": {"notes": ["Without the coupling, the valence edge at Γ has three levels within 235 meV. With it, the second pair of levels there lies 65 meV lower than the first, and the third 288 meV lower. The closest fit to one threefold level has a split-off energy of 164 meV. That doesn't count as a value, since the fit misses one of the levels by 23 meV.", "Without the coupling, the conduction edge isn't a threefold level that lies clear of the other bands, so it gets no split-off energy."]}, "run_times": {"this_property": ["r²SCAN single point, 2 runs (12 atoms): 8 s (40 k-points) and 12 s (144 k-points) on 4 vCPUs (AMD EPYC).", "r²SCAN single point with band energies, 2 runs (12 atoms, 40 k-points): 12 s (bands at 4 k-points) and 25 s (bands at 52 k-points) on 4 vCPUs (AMD EPYC).", "r²SCAN+SOC single point with band energies (12 atoms, 40 k-points, with a search for the band edges over many further k-points): 22 s on 16 vCPUs (AMD EPYC).", "Together these used 9.7 vCPU-minutes."]}}